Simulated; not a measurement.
{"formula": "Sr3In3Sn2", "space_group": "Cmcm", "property": "Mössbauer parameters", "of": {"nucleus": "119Sn"}, "method": {"name": "r²SCAN", "program": "dft", "known_error": "In our tests its isomer shifts missed 27 measured ones by 0.12 mm/s on average, and its splittings were typically a quarter off, and too large for tin(II)."}, "notes": ["The parameters are for atoms at rest. Velocities are for the γ ray of 23.87 keV. The splitting has the sign of eQVzz, for the excited level's tabulated quadrupole moment Q of −132 mb (Stone, IAEA, INDC(NDS)-0833, 2021).", "The isomer shift is against CaSnO₃ or SnO₂, from the density at the nucleus by a straight line that is fitted to the measured shifts of 27 sites. How well it ranks similar crystals hasn't been tested.", "Spin–orbit coupling is left out, which can move the gradients at and beside In and Sn. In our tests it moved some heavy elements' by next to nothing, and Bi's in Bi₂Se₃ by over half."], "structure": {"cell": {"a": 5.14, "b": 11.897, "c": 16.535}, "sites": [["Sr", "4c", 0, 0.149, 0.25], ["Sr", "8f", 0, 0.4227, 0.1113], ["In", "4c", 0, 0.8647, 0.25], ["In", "8f", 0, 0.1211, 0.0337], ["Sn", "8f", 0, 0.2845, 0.6062]], "relaxed_in": "r²SCAN", "starting_structure": "a calculated one from the Alexandria database"}, "values": {"sites": {"Sn": {"isomer_shift_mm_per_s": 2.02, "quadrupole_splitting_mm_per_s": 0.58, "Vzz_1e21_V_per_m2": -6.47, "asymmetry": 0.75, "Vzz_axis": "at 84° to its shortest bond (to In)"}}}, "ground_state": {"method": "r²SCAN", "program": "dft", "energy_above_hull_meV_per_atom": 84, "magnetic_order": "none"}, "notes_on_the_results": {"notes": ["By Löwdin's projections, Sn's valence shell holds 1.29 s and 2.82 p electrons, of which the p orbital along the axis of Vzz holds 1.01 electrons, and the two across it 0.91 each on average. These counts move charge from anions to cations, so they compare only between sites with like neighbours, and to about 0.03 electron. In our tests an imbalance of under 0.2 electron followed the gradient poorly. In a few test crystals an s electron was worth about +3.6 mm/s of shift, and a p electron −0.4."]}, "run_times": {"this_property": ["r²SCAN single point with electric field gradients, 2 runs (16 atoms): 18 s (225 k-points) and 47 s (480 k-points) on 16 vCPUs (Intel Xeon).", "r²SCAN single point (16 atoms, 225 k-points): 28 s on 16 vCPUs (Intel Xeon).", "Together these used 25 vCPU-minutes."]}}